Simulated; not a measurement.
{"formula": "KSc5S8", "space_group": "C2/m", "property": "band gap", "method": {"name": "HSE06, without phonons or spin–orbit coupling, but for the values that name the coupling", "program": "dft", "known_error": "In our tests on 150 semiconductors to which it gave 1 to 4 eV, HSE06 missed the measured gap by 0.3 eV on average, and was up to about 1 eV too narrow in ionic ones."}, "notes": ["Coordinates of k are in the reciprocal axes of the conventional cell."], "structure": {"cell": {"a": 19.142, "b": 3.733, "c": 9.166, "beta": 104.95}, "sites": [["K", "2a", 0, 0, 0], ["Sc", "2d", 0, 0.5, 0.5], ["Sc", "4i", 0.1555, 0, 0.4562], ["Sc", "4i", 0.2042, 0, 0.8414], ["S", "4i", 0.0784, 0, 0.6481], ["S", "4i", 0.2674, 0, 0.3503], ["S", "4i", 0.3313, 0, 0.0094], ["S", "4i", 0.4188, 0, 0.6883]], "relaxed_in": "r²SCAN", "starting_structure": "a calculated one from the Alexandria database"}, "values": {"band_gap_eV": 2.52, "gap_type": "indirect", "valence_top_at": "Γ", "conduction_bottom_at": "zone-boundary point k = (1, 0, 0)", "least_direct_gap_eV": 2.7, "least_direct_gap_at": "zone-boundary point k = (1, 0, 0)", "band_gap_with_spin_orbit_eV": 2.51}, "ground_state": {"method": "r²SCAN", "program": "dft", "energy_above_hull_meV_per_atom": 13, "band_gap_eV": 1.89, "magnetic_order": "none"}, "notes_on_the_results": {"notes": ["The gap with spin–orbit coupling is HSE06's, less the 0.01 eV that the coupling takes from the gap in r²SCAN on this structure."]}, "run_times": {"this_property": ["HSE06 single point with band energies (14 atoms, 36 k-points, bands at 4 k-points): 34 s on 16 vCPUs (Intel Xeon).", "r²SCAN+SOC single point with band energies (14 atoms, 36 k-points, with a search for the band edges over many further k-points): 16 s on 16 vCPUs (Intel Xeon).", "Together these used 13 vCPU-minutes.", "Of these, the runs added for a study of the band edges with spin–orbit coupling (methods run: r²SCAN+SOC) used 4.3 vCPU-minutes.", "A calculation may also rest on runs that weren't added for it."]}}